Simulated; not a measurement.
{"material": "amorphous SiO₂/largely crystalline HfO₂ with an oxide layer of 50% Ge and 50% Y", "family": "dipole layers between amorphous silica and largely crystalline hafnia", "design": {"dopant": "Y", "codopant": "Ge", "share": 50}, "added_cations_1e14_per_cm2": {"Ge": 3.63, "Y": 3.63}, "method": "Learned potentials made this structure. NEP89 quenched the two films, and PET-MAD relaxed them, and then, with every mass set to 25 u, melted the middle of the stack at 5000 K, held it at 3200 K for 4.5 ps, cooled it to 1400 K in 9 ps and then to 100 K, and relaxed it. r²SCAN at 500 eV (PAW, Γ point, dipole correction) then relaxed it for up to 12 steps, towards 0.12 eV/Å. Atoms tagged 0 stayed where the potentials put them, and those tagged 2 moved as one body. The undoped stacks' and crystalline oxides' values were calculated beforehand in the DFT code, with the same PAW files. A threshold shift is the vacuum step of a blank, which is the same stack with a layer of HfO₂, less this stack's.", "check_against_measurements": "This method missed its check: for six elements, differences between mean shifts were 0.32 V off, where 0.25 was allowed and predicting no change gives 0.44. That supports a large change's direction, and not its size. The other quantities are unchecked. No measured shift was compared for Ge. Measured with Y alone, in other stacks: −0.14 V for 0.1 nm of its oxide, and −0.22 V for 0.7 nm (Zheng et al., IEEE Transactions on Electron Devices, 2022).", "limits": "There is no silicon channel, gate metal or fixed charge, and the layer was put at the interface by hand. The potentials have no explicit long-range electrostatics. PET-MAD's energies favour large dipoles more than r²SCAN's do, so it probably exaggerates differences between layers. The slab's free faces can set its gap. The melt's height is fixed by an assumed volume for each oxide, which the added thickness mostly repeats.", "note": "This is one small glass. Its step scatters from glass to glass by 0.6 to 1.2 V, depending on the layer, so only the mean of many is a prediction. A state's shares are as the DFT code divides it among the atoms, and another division would give other shares.", "zero_of_the_shifts": "The blank only adds HfO₂ to HfO₂, which should shift nothing, yet its vacuum step lies 0.26 ± 0.05 V from that of the stack with no layer, for an unknown cause. So the zero of these shifts is unsure by about that much, and those from the blank were mostly more negative than the measured ones. This layer's mean shift is negative from the blank and positive from the stack with no layer, so the calculation doesn't show which way it moves a threshold.", "threshold_shift_of_all_cells_V": {"mean": -0.162, "standard_error": 0.073, "cells": 127, "mean_from_the_stack_with_no_layer": 0.098}, "r2SCAN": {"vacuum_step_hafnia_less_silica_eV": -2.679, "slab_gap_eV": 3.462, "highest_filled_state_shares": {"O": 0.96, "Si": 0.02, "Hf": 0.0, "Ge": 0.01, "Y": 0.01}, "lowest_empty_state_shares": {"O": 0.39, "Si": 0.0, "Hf": 0.61, "Ge": 0.0, "Y": 0.0}, "threshold_shift_V": 1.29, "largest_force_left_eV_per_angstrom": 0.098, "dopants": {"Ge": {"effective_coordination_number": 3.95, "oxygen_bond_angstrom": 1.754, "share_of_its_oxygens_on_Si": 0.27, "share_of_its_oxygens_on_Hf": 0.47}, "Y": {"effective_coordination_number": 4.64, "oxygen_bond_angstrom": 2.21, "share_of_its_oxygens_on_Si": 0.32, "share_of_its_oxygens_on_Hf": 0.53}}, "Si_O_Si_bridges": 42, "oxygens_on_one_Si": 12, "O_O_bonds": 0}, "structure_from_the_learned_potentials": {"cell_angstrom": [10.5, 10.5, 29.0], "elements": "O O O Si O O Si Si O O O O O O Si O O Si Si O O O Si O O Si Si Si Si O O O Si Si O O O O O O O O O Si O Si O O O O O O Si Si Si O Si O Si O Si O O Si O Si Si O O O O O O O Hf O O O Hf O O O Hf O O O O Hf Hf Hf O Hf Hf Hf O Hf Hf O Hf O Hf Hf O O O Hf Hf O O O O O Hf O O O Hf O O O Hf Hf O Hf O Hf Hf O O O O O O O O O Hf O O O O O O O O Ge O Y Ge O O Y O O O O Y Ge O O Ge O O Y O O", "tags": "0010101110110011100001100000111101010111100011001100110001111111000011002121222112111212221121211121112122122111121222122221211111122211222212121111111111111111111111", "positions_angstrom": [[1.993, 1.491, 8.74], [4.124, 2.274, 7.344], [2.904, 5.866, 15.092], [9.264, 4.665, 5.819], [8.962, 8.613, 9.66], [5.684, 2.677, 5.312], [4.6, 9.816, 9.416], [5.57, 4.258, 12.795], [8.239, 0.366, 10.449], [8.797, 4.752, 7.374], [7.777, 8.515, 11.838], [0.541, 5.723, 9.476], [2.145, 7.383, 7.804], [10.11, 0.345, 8.496], [5.096, 4.454, 9.842], [10.414, 8.169, 11.972], [3.793, 3.547, 9.434], [0.971, 0.713, 7.733], [4.201, 2.12, 5.738], [4.209, 0.537, 5.376], [8.827, 8.846, 5.829], [4.028, 4.616, 13.101], [8.773, 10.12, 9.072], [0.707, 1.694, 6.45], [6.186, 9.282, 5.808], [2.077, 8.446, 6.571], [9.853, 7.606, 6.139], [4.667, 9.713, 6.196], [2.914, 0.747, 11.612], [4.974, 7.694, 12.017], [8.933, 6.239, 10.895], [6.396, 4.46, 8.833], [0.854, 7.152, 8.768], [9.852, 4.98, 10.353], [7.365, 2.613, 7.443], [5.72, 3.902, 11.236], [4.688, 10.034, 7.785], [1.958, 9.901, 11.788], [1.324, 4.854, 16.83], [1.023, 8.42, 9.748], [3.818, 1.012, 12.898], [10.065, 7.369, 7.765], [2.804, 2.816, 5.165], [7.881, 3.848, 8.361], [3.829, 0.471, 10.262], [7.124, 9.995, 11.287], [1.689, 9.894, 7.176], [1.978, 3.761, 7.442], [0.027, 4.143, 11.51], [4.456, 5.914, 10.106], [3.549, 8.567, 5.896], [7.71, 10.076, 7.832], [1.394, 8.465, 11.324], [2.937, 4.418, 14.274], [2.926, 2.761, 8.311], [8.186, 3.61, 5.146], [1.425, 3.113, 6.056], [3.902, 8.392, 9.676], [9.076, 7.842, 11.09], [6.168, 3.136, 13.753], [3.979, 7.272, 10.858], [6.062, 9.716, 10.107], [6.269, 2.99, 16.821], [2.273, 6.136, 16.552], [9.304, 6.249, 5.403], [7.235, 2.443, 5.821], [7.643, 9.903, 6.222], [7.726, 0.898, 5.53], [8.864, 3.866, 9.645], [1.526, 4.074, 13.606], [0.268, 4.088, 5.486], [0.856, 7.983, 5.587], [8.3, 4.812, 23.801], [6.099, 6.338, 18.667], [1.755, 3.059, 23.425], [3.343, 3.203, 15.274], [8.297, 1.313, 23.797], [0.284, 10.06, 22.04], [9.67, 8.31, 22.326], [6.74, 8.745, 16.727], [3.883, 3.151, 18.0], [0.282, 3.062, 22.038], [0.366, 8.017, 18.454], [2.418, 1.071, 18.58], [10.386, 1.768, 13.222], [3.007, 10.067, 21.842], [4.294, 8.14, 20.108], [1.756, 10.06, 23.427], [1.756, 6.559, 23.421], [7.007, 6.56, 23.429], [9.181, 4.708, 20.05], [2.863, 2.966, 19.758], [4.422, 8.312, 22.324], [3.303, 10.078, 19.587], [3.05, 8.312, 23.793], [5.58, 8.315, 18.24], [2.922, 6.628, 19.734], [9.51, 9.457, 17.881], [7.003, 3.059, 23.426], [9.607, 8.3, 20.193], [8.158, 2.886, 19.715], [5.282, 4.725, 17.77], [0.607, 1.311, 23.853], [2.161, 0.191, 15.719], [3.05, 4.809, 23.792], [9.67, 1.31, 22.326], [8.532, 10.065, 19.588], [5.859, 8.314, 23.854], [5.532, 3.059, 22.036], [9.401, 9.251, 15.032], [1.057, 3.402, 19.266], [0.542, 2.23, 16.401], [2.403, 2.041, 16.628], [3.009, 6.562, 21.838], [5.175, 10.237, 18.839], [5.535, 6.562, 22.039], [4.417, 1.309, 22.326], [0.609, 4.813, 23.851], [7.802, 7.004, 14.854], [8.258, 10.06, 21.843], [7.005, 10.06, 23.426], [9.668, 4.811, 22.326], [8.3, 8.31, 23.799], [5.474, 1.636, 18.283], [0.609, 8.308, 23.852], [10.48, 4.644, 18.236], [8.569, 8.18, 16.302], [6.286, 3.511, 19.271], [3.678, 8.886, 17.471], [7.104, 8.66, 19.521], [3.811, 4.815, 20.126], [8.257, 6.56, 21.843], [0.284, 6.56, 22.032], [5.858, 4.81, 23.851], [7.366, 1.132, 18.816], [8.172, 1.374, 15.602], [4.421, 4.81, 22.322], [5.856, 1.31, 23.852], [3.003, 3.056, 21.839], [3.049, 1.312, 23.802], [4.257, 1.468, 20.238], [8.254, 3.064, 21.842], [4.556, 0.94, 16.479], [5.536, 10.061, 22.033], [4.707, 9.365, 14.74], [7.967, 2.902, 16.296], [9.315, 6.673, 17.78], [8.023, 6.639, 19.679], [3.698, 9.882, 16.034], [3.504, 6.083, 17.733], [2.462, 7.248, 11.516], [5.432, 1.192, 14.189], [1.983, 2.077, 11.399], [1.023, 6.182, 19.256], [5.8, 5.483, 16.031], [1.885, 8.605, 19.577], [10.245, 0.731, 15.027], [7.101, 5.396, 14.87], [8.38, 4.311, 15.325], [6.552, 10.421, 12.726], [0.855, 2.935, 12.445], [9.43, 1.318, 20.242], [6.449, 5.61, 13.238], [6.182, 8.182, 13.563], [8.841, 3.395, 17.816], [1.41, 7.488, 16.788]]}, "structure_after_r2SCAN": {"cell_angstrom": [10.5, 10.5, 29.0], "elements": "O O O Si O O Si Si O O O O O O Si O O Si Si O O O Si O O Si Si Si Si O O O Si Si O O O O O O O O O Si O Si O O O O O O Si Si Si O Si O Si O Si O O Si O Si Si O O O O O O O Hf O O O Hf O O O Hf O O O O Hf Hf Hf O Hf Hf Hf O Hf Hf O Hf O Hf Hf O O O Hf Hf O O O O O Hf O O O Hf O O O Hf Hf O Hf O Hf Hf O O O O O O O O O Hf O O O O O O O O Ge O Y Ge O O Y O O O O Y Ge O O Ge O O Y O O", "tags": "0010101110110011100001100000111101010111100011001100110001111111000011002121222112111212221121211121112122122111121222122221211111122211222212121111111111111111111111", "positions_angstrom": [[1.993, 1.491, 8.74], [4.124, 2.274, 7.344], [3.032, 5.59, 15.122], [9.264, 4.665, 5.819], [8.991, 8.602, 9.647], [5.684, 2.677, 5.312], [4.612, 9.784, 9.408], [5.59, 4.116, 12.779], [8.255, 0.344, 10.453], [8.797, 4.752, 7.374], [7.804, 8.476, 11.813], [0.56, 5.715, 9.481], [2.145, 7.383, 7.804], [10.11, 0.345, 8.496], [5.113, 4.409, 9.853], [10.431, 8.132, 11.974], [3.796, 3.531, 9.442], [0.971, 0.713, 7.733], [4.201, 2.12, 5.738], [4.209, 0.537, 5.376], [8.827, 8.846, 5.829], [4.028, 4.368, 13.075], [8.779, 10.112, 9.065], [0.707, 1.694, 6.45], [6.186, 9.282, 5.808], [2.077, 8.446, 6.571], [9.853, 7.606, 6.139], [4.667, 9.713, 6.196], [2.927, 0.692, 11.605], [5.007, 7.647, 12.051], [8.958, 6.212, 10.887], [6.41, 4.463, 8.849], [0.854, 7.152, 8.768], [9.88, 4.949, 10.352], [7.365, 2.613, 7.443], [5.753, 3.787, 11.221], [4.688, 10.034, 7.785], [1.966, 9.86, 11.823], [1.455, 4.558, 16.846], [1.044, 8.403, 9.764], [3.847, 0.93, 12.89], [10.065, 7.369, 7.765], [2.804, 2.816, 5.165], [7.881, 3.848, 8.361], [3.808, 0.422, 10.245], [7.142, 9.969, 11.284], [1.689, 9.894, 7.176], [1.978, 3.761, 7.442], [0.064, 4.111, 11.517], [4.493, 5.864, 10.177], [3.549, 8.567, 5.896], [7.71, 10.076, 7.832], [1.417, 8.427, 11.337], [2.988, 4.155, 14.288], [2.926, 2.761, 8.311], [8.186, 3.61, 5.146], [1.425, 3.113, 6.056], [3.953, 8.341, 9.687], [9.108, 7.816, 11.062], [6.232, 3.048, 13.786], [4.015, 7.239, 10.883], [6.068, 9.71, 10.119], [6.392, 2.693, 16.828], [2.401, 5.845, 16.578], [9.304, 6.249, 5.403], [7.235, 2.443, 5.821], [7.643, 9.903, 6.222], [7.726, 0.898, 5.53], [8.887, 3.845, 9.636], [1.534, 3.882, 13.685], [0.268, 4.088, 5.486], [0.856, 7.983, 5.587], [8.418, 4.463, 23.818], [6.23, 6.006, 18.684], [1.874, 2.71, 23.442], [3.424, 2.918, 15.264], [8.415, 0.964, 23.814], [0.402, 9.711, 22.057], [9.788, 7.96, 22.343], [6.9, 8.422, 16.745], [4.006, 2.841, 18.017], [0.4, 2.712, 22.055], [0.494, 7.68, 18.489], [2.555, 0.739, 18.593], [10.37, 1.663, 13.187], [3.125, 9.718, 21.859], [4.428, 7.808, 20.123], [1.874, 9.711, 23.444], [1.874, 6.21, 23.438], [7.125, 6.21, 23.446], [9.331, 4.361, 20.079], [3.003, 2.63, 19.771], [4.54, 7.963, 22.34], [3.443, 9.741, 19.58], [3.168, 7.963, 23.81], [5.728, 7.991, 18.23], [3.056, 6.293, 19.754], [9.65, 9.116, 17.904], [7.121, 2.71, 23.443], [9.734, 7.957, 20.218], [8.293, 2.548, 19.716], [5.41, 4.407, 17.776], [0.725, 0.962, 23.87], [2.299, -0.085, 15.719], [3.168, 4.46, 23.808], [9.788, 0.961, 22.343], [8.66, 9.728, 19.578], [5.977, 7.965, 23.87], [5.65, 2.71, 22.052], [9.518, 9.006, 15.046], [1.206, 3.053, 19.239], [0.644, 1.932, 16.397], [2.501, 1.751, 16.644], [3.127, 6.212, 21.854], [5.315, 9.912, 18.842], [5.653, 6.213, 22.056], [4.536, 0.96, 22.343], [0.727, 4.464, 23.868], [7.91, 6.734, 14.839], [8.376, 9.711, 21.859], [7.123, 9.711, 23.442], [9.786, 4.461, 22.343], [8.418, 7.961, 23.816], [5.612, 1.311, 18.288], [0.727, 7.958, 23.869], [10.616, 4.315, 18.241], [8.729, 7.87, 16.276], [6.427, 3.172, 19.284], [3.832, 8.581, 17.45], [7.236, 8.327, 19.533], [3.949, 4.476, 20.155], [8.375, 6.211, 21.86], [0.403, 6.21, 22.048], [5.976, 4.461, 23.867], [7.507, 0.798, 18.816], [8.3, 1.135, 15.57], [4.539, 4.461, 22.338], [5.974, 0.96, 23.869], [3.121, 2.707, 21.855], [3.167, 0.963, 23.818], [4.387, 1.128, 20.254], [8.372, 2.715, 21.858], [4.672, 0.672, 16.509], [5.654, 9.712, 22.05], [4.863, 9.184, 14.726], [8.086, 2.654, 16.279], [9.454, 6.333, 17.805], [8.152, 6.298, 19.686], [3.84, 9.614, 16.033], [3.623, 5.768, 17.762], [2.494, 7.222, 11.533], [5.454, 1.075, 14.178], [2.002, 2.026, 11.411], [1.162, 5.844, 19.284], [5.913, 5.209, 16.06], [2.031, 8.264, 19.586], [10.334, 0.509, 14.932], [7.157, 5.136, 14.831], [8.461, 4.09, 15.336], [6.61, 10.366, 12.744], [0.841, 2.85, 12.436], [9.554, 0.971, 20.266], [6.425, 5.489, 13.249], [6.317, 8.023, 13.534], [8.953, 3.104, 17.822], [1.528, 7.188, 16.818]]}, "run_times": ["melt and quench of 2 cells with the learned potential PET-MAD, 64 runs (166 atoms): 2,985 to 5,822 s each on 4 vCPUs (AMD EPYC, Intel Xeon).", "r²SCAN relaxation, 128 runs (166 atoms): 103 to 894 s each on 16 vCPUs (AMD EPYC, Intel Xeon).", "HSE06 single point, 4 runs (166 atoms): 470 to 863 s each on 16 vCPUs (AMD EPYC, Intel Xeon)."]}